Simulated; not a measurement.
{"series": "Al on C in 3C-SiC", "what_changes": "the dopant's concentration, and with it the shape of its ordered array", "about": "These values are gathered from the members' own records, and the series may have further members that aren't given here. A pair of members is compared in the methods that have both. The methods disagree on it if two put it in opposite orders, each by more than any stated margin, and it's otherwise too close to tell if one is within that margin. Signs are counted likewise. A percentage is null where the mean size is within the margin. Agreement between methods doesn't show that they're right.", "quantities": [{"quantity": "free electrons for each dopant, with holes negative", "methods_and_checks": ["Plane-wave PAW calculations in VASP 6.6.1 (our patched build) of ordered supercells with the undoped lattice, on r²SCAN's structures (with rVV10 in a layered host), with no spin–orbit coupling. Our own script unfolds their bands onto the host's."], "members": [{"member": "0.926% of the C sites (4.5×10²⁰ cm⁻³)", "note": "In r²SCAN, TASK and LAK it has a moment.", "r²SCAN": 0.0, "TASK": 0.0, "LAK": 0.0}, {"member": "1.56% of the C sites (7.6×10²⁰ cm⁻³)", "note": "In r²SCAN, TASK and LAK it has a moment.", "r²SCAN": 0.0, "TASK": 0.0, "LAK": 0.0}, {"member": "3.12% of the C sites (1.5×10²¹ cm⁻³)", "note": "In HSE06, r²SCAN, TASK and LAK it has a moment. In HSE06, r²SCAN, TASK and LAK a band edge isn't well defined.", "HSE06": 0.0, "r²SCAN": 0.0, "TASK": 0.0, "LAK": 0.0}, {"member": "3.7% of the C sites (1.8×10²¹ cm⁻³)", "note": "In HSE06, r²SCAN, TASK and LAK it has a moment. In HSE06, r²SCAN, TASK and LAK a band edge isn't well defined.", "HSE06": 0.0, "r²SCAN": 0.0, "TASK": 0.0, "LAK": 0.0}, {"member": "6.25% of the C sites (3.0×10²¹ cm⁻³)", "note": "In HSE06, r²SCAN, TASK and LAK it has a moment. In r²SCAN, TASK and LAK its carriers are neither clearly free nor clearly bound. In HSE06, r²SCAN, TASK and LAK a band edge isn't well defined.", "HSE06": 0.0}], "agreement": {"margin": 0.15, "all methods": {"on_each_member's_sign": {"agree": 0, "disagree": 0, "too_close_to_tell": 4}, "on_each_pair's_order": {"agree": 0, "disagree": 0, "too_close_to_tell": 6}}, "TASK against r²SCAN": {"on_each_member's_sign": {"agree": 0, "disagree": 0, "too_close_to_tell": 4}, "on_each_pair's_order": {"agree": 0, "disagree": 0, "too_close_to_tell": 6}, "mean_difference": 0.0, "mean_absolute_difference_as_percent_of_the_mean_size": null, "mean_absolute_difference_in_changes_between_members_as_percent_of_their_mean_size": null}, "LAK against r²SCAN": {"on_each_member's_sign": {"agree": 0, "disagree": 0, "too_close_to_tell": 4}, "on_each_pair's_order": {"agree": 0, "disagree": 0, "too_close_to_tell": 6}, "mean_difference": 0.0, "mean_absolute_difference_as_percent_of_the_mean_size": null, "mean_absolute_difference_in_changes_between_members_as_percent_of_their_mean_size": null}, "HSE06 against r²SCAN": {"on_each_member's_sign": {"agree": 0, "disagree": 0, "too_close_to_tell": 2}, "on_each_pair's_order": {"agree": 0, "disagree": 0, "too_close_to_tell": 1}, "mean_difference": 0.0, "mean_absolute_difference_as_percent_of_the_mean_size": null, "mean_absolute_difference_in_changes_between_members_as_percent_of_their_mean_size": null}}}, {"quantity": "the change in the gap between the host's band edges, at the undoped lattice, in eV", "methods_and_checks": ["Plane-wave PAW calculations in VASP 6.6.1 (our patched build) of ordered supercells with the undoped lattice, on r²SCAN's structures (with rVV10 in a layered host), with no spin–orbit coupling. Our own script unfolds their bands onto the host's. None of these functionals has the carriers' dynamical screening, which narrows a real doped crystal's gap, and only the hybrid has part of their exchange. The gap's narrowing by carriers missed our check: for Si in β-Ga₂O₃ and Zn in GaAs, HSE06 gave only about 12% of that inferred from measurements, and the meta-GGAs about 5%. For 11 isovalent dopants in tetrahedral hosts and In₂O₃, HSE06's change of gap, with the lattice free, always had the measured sign, and a median error of 0.02 eV, or 18% (15 to 34% in the meta-GGAs). It missed our check on the differences between one host's dopants. The array's shape matters. For 147 dopants in two shapes of cell, scaled to one concentration, r²SCAN's change of gap differed by a median of 0.012 eV (28% of it), and for one in ten by over 0.04 eV, or more than its own size. The edges are the host's own, at Γ and at X, and each is the mean of any states that the dopant splits, at one k-point of the cell. Its own states, a split-off one or another valley may lie further into the gap."], "members": [{"member": "0.926% of the C sites (4.5×10²⁰ cm⁻³)", "note": "In r²SCAN, TASK and LAK it has a moment.", "r²SCAN": 0.078, "TASK": 0.077, "LAK": 0.066}, {"member": "1.56% of the C sites (7.6×10²⁰ cm⁻³)", "note": "In r²SCAN, TASK and LAK it has a moment.", "r²SCAN": 0.125, "TASK": 0.124, "LAK": 0.106}, {"member": "3.12% of the C sites (1.5×10²¹ cm⁻³)", "note": "In HSE06, r²SCAN, TASK and LAK it has a moment. In HSE06, r²SCAN, TASK and LAK a band edge isn't well defined."}, {"member": "3.7% of the C sites (1.8×10²¹ cm⁻³)", "note": "In HSE06, r²SCAN, TASK and LAK it has a moment. In HSE06, r²SCAN, TASK and LAK a band edge isn't well defined."}, {"member": "6.25% of the C sites (3.0×10²¹ cm⁻³)", "note": "In HSE06, r²SCAN, TASK and LAK it has a moment. In r²SCAN, TASK and LAK its carriers are neither clearly free nor clearly bound. In HSE06, r²SCAN, TASK and LAK a band edge isn't well defined."}], "agreement": {"margin": 0.01, "all methods": {"on_each_member's_sign": {"agree": 2, "disagree": 0}, "on_each_pair's_order": {"agree": 1, "disagree": 0}}, "TASK against r²SCAN": {"on_each_member's_sign": {"agree": 2, "disagree": 0}, "on_each_pair's_order": {"agree": 1, "disagree": 0}, "mean_difference": -0.001, "mean_absolute_difference_as_percent_of_the_mean_size": 1.0, "mean_absolute_difference_in_changes_between_members_as_percent_of_their_mean_size": 0.0}, "LAK against r²SCAN": {"on_each_member's_sign": {"agree": 2, "disagree": 0}, "on_each_pair's_order": {"agree": 1, "disagree": 0}, "mean_difference": -0.0155, "mean_absolute_difference_as_percent_of_the_mean_size": 15.3, "mean_absolute_difference_in_changes_between_members_as_percent_of_their_mean_size": 14.9}}}, {"quantity": "the change in the gap once the lattice is free, in eV", "methods_and_checks": ["Plane-wave PAW calculations in VASP 6.6.1 (our patched build) of ordered supercells with the undoped lattice, on r²SCAN's structures (with rVV10 in a layered host), with no spin–orbit coupling. Our own script unfolds their bands onto the host's. None of these functionals has the carriers' dynamical screening, which narrows a real doped crystal's gap, and only the hybrid has part of their exchange. The gap's narrowing by carriers missed our check: for Si in β-Ga₂O₃ and Zn in GaAs, HSE06 gave only about 12% of that inferred from measurements, and the meta-GGAs about 5%. For 11 isovalent dopants in tetrahedral hosts and In₂O₃, HSE06's change of gap, with the lattice free, always had the measured sign, and a median error of 0.02 eV, or 18% (15 to 34% in the meta-GGAs). It missed our check on the differences between one host's dopants. The array's shape matters. For 147 dopants in two shapes of cell, scaled to one concentration, r²SCAN's change of gap differed by a median of 0.012 eV (28% of it), and for one in ten by over 0.04 eV, or more than its own size. The edges are the host's own, at Γ and at X, and each is the mean of any states that the dopant splits, at one k-point of the cell. Its own states, a split-off one or another valley may lie further into the gap. To that is added the undoped host's change of gap, in r²SCAN, under the strain that would free the doped cell."], "members": [{"member": "0.926% of the C sites (4.5×10²⁰ cm⁻³)", "note": "In r²SCAN, TASK and LAK it has a moment.", "r²SCAN": 0.084, "TASK": 0.083, "LAK": 0.071}, {"member": "1.56% of the C sites (7.6×10²⁰ cm⁻³)", "note": "In r²SCAN, TASK and LAK it has a moment.", "r²SCAN": 0.134, "TASK": 0.133, "LAK": 0.115}, {"member": "3.12% of the C sites (1.5×10²¹ cm⁻³)", "note": "In HSE06, r²SCAN, TASK and LAK it has a moment. In HSE06, r²SCAN, TASK and LAK a band edge isn't well defined."}, {"member": "3.7% of the C sites (1.8×10²¹ cm⁻³)", "note": "In HSE06, r²SCAN, TASK and LAK it has a moment. In HSE06, r²SCAN, TASK and LAK a band edge isn't well defined."}, {"member": "6.25% of the C sites (3.0×10²¹ cm⁻³)", "note": "In HSE06, r²SCAN, TASK and LAK it has a moment. In r²SCAN, TASK and LAK its carriers are neither clearly free nor clearly bound. In HSE06, r²SCAN, TASK and LAK a band edge isn't well defined."}], "agreement": {"margin": 0.01, "all methods": {"on_each_member's_sign": {"agree": 2, "disagree": 0}, "on_each_pair's_order": {"agree": 1, "disagree": 0}}, "TASK against r²SCAN": {"on_each_member's_sign": {"agree": 2, "disagree": 0}, "on_each_pair's_order": {"agree": 1, "disagree": 0}, "mean_difference": -0.001, "mean_absolute_difference_as_percent_of_the_mean_size": 0.9, "mean_absolute_difference_in_changes_between_members_as_percent_of_their_mean_size": 0.0}, "LAK against r²SCAN": {"on_each_member's_sign": {"agree": 2, "disagree": 0}, "on_each_pair's_order": {"agree": 1, "disagree": 0}, "mean_difference": -0.016, "mean_absolute_difference_as_percent_of_the_mean_size": 14.7, "mean_absolute_difference_in_changes_between_members_as_percent_of_their_mean_size": 12.0}}}, {"quantity": "the lattice's mean linear strain over the dopants' density, in Å³", "methods_and_checks": ["r²SCAN in VASP 6.6.1 (our patched build): the stress of an ordered supercell, relaxed at the undoped lattice, over the host's stiffness. Against measured lattices, for 17 dopants in Si, Ge, diamond, GaAs, GaSb and two oxides, the median error in the strain over the dopants' density was 0.25 Å³, or 9%, with every sign right, which passed our check. In those oxides, Nb's in SrTiO₃ was 1% too large, and Sn's in In₂O₃ 37% too small. It has no layered host."], "members": [{"member": "0.926% of the C sites (4.5×10²⁰ cm⁻³)", "note": "In r²SCAN, TASK and LAK it has a moment.", "r²SCAN": 6.15}, {"member": "1.56% of the C sites (7.6×10²⁰ cm⁻³)", "note": "In r²SCAN, TASK and LAK it has a moment.", "r²SCAN": 6.22}, {"member": "3.12% of the C sites (1.5×10²¹ cm⁻³)", "note": "In HSE06, r²SCAN, TASK and LAK it has a moment. In HSE06, r²SCAN, TASK and LAK a band edge isn't well defined.", "r²SCAN": 6.21}, {"member": "3.7% of the C sites (1.8×10²¹ cm⁻³)", "note": "In HSE06, r²SCAN, TASK and LAK it has a moment. In HSE06, r²SCAN, TASK and LAK a band edge isn't well defined.", "r²SCAN": 6.24}, {"member": "6.25% of the C sites (3.0×10²¹ cm⁻³)", "note": "In HSE06, r²SCAN, TASK and LAK it has a moment. In r²SCAN, TASK and LAK its carriers are neither clearly free nor clearly bound. In HSE06, r²SCAN, TASK and LAK a band edge isn't well defined.", "r²SCAN": 6.21}]}]}